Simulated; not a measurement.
{"formula": "K3Ta2AsS11", "space_group": "Cc", "property": "relaxed structure and formation energy", "method": {"name": "r²SCAN", "program": "dft", "known_error": "On compounds other than oxides and halides in our tests, it missed measured formation enthalpies by 0.06 eV per atom and volumes by 1.6% on average. Its competing phases and elements may have used any of our builds. Put on one zero, their energies agreed within 0.13 meV per atom in nine of ten, but about one magnetic run in fifty ended in another state."}, "notes": ["A learned potential took the relaxation's first steps, and DFT finished it. No distortion of lower symmetry was looked for, except any that an order of spins or orbitals brings, so the crystal may be unstable against one.", "The values with spin–orbit coupling rest on a further run, with no atom moved. All the others leave it out.", "The hull is built from a list of measured and predicted phases of these elements, in the same method. Most of those were relaxed by a learned potential and then loosely by DFT, which in a few left the potential's cell as it was.", "In our tests the cohesive energies of 22 transition metals missed by 0.4 eV per atom on average, and a compound carries its elements' errors in proportion.", "A label such as K1 counts that element's sites, in the structure's order.", "Our list of phases has no other structure of this formula, so none was compared.", "The gap in r²SCAN is typically 20 to 30% too narrow, by our tests."], "caution": "Some of these results are doubtful; see the notes after them.", "values": {"formation_energy_eV_per_atom": -0.983, "energy_above_hull_meV_per_atom": 0, "cohesive_energy_eV_per_atom": 4.15, "band_gap_eV": 2.13, "gap_is_direct": false, "least_direct_gap_eV": 2.21, "density_g_per_cm3": 3.47, "volume_Å3_per_atom": 25.49, "magnetic_order": "none", "formation_energy_with_spin_orbit_eV_per_atom": -0.98, "band_gap_with_spin_orbit_eV": 2.11, "least_direct_gap_with_spin_orbit_eV": 2.19, "dimensions_of_bonding": 3, "is_polar": true, "nearest_neighbours_Å": {"S–S": 2.06, "Ta–S": 2.22, "As–S": 2.24, "K–S": 3.16}, "neighbours": {"K1": "10 S at 3.25 to 3.75 Å [2 more S at 4.13 to 4.16 Å]", "K2": "11 S at 3.29 to 4.02 Å and 1 As at 3.94 Å [1 more S at 4.15 Å]", "K3": "10 S at 3.16 to 4.04 Å and 1 As at 3.44 Å [1 more S at 4.22 Å]", "Ta1": "7 S at 2.23 to 2.78 Å [distorted TaS₇ pentagonal bipyramid]", "Ta2": "7 S at 2.22 to 2.86 Å [distorted TaS₇ pentagonal bipyramid]", "As": "3 S (1 at 2.24, 1 at 2.26 and 1 at 2.28 Å) and 2 K at 3.44 and 3.94 Å", "S1 and S4": "1 Ta at 2.22 to 2.23 Å and 4 K at 3.16 to 3.45 Å", "S2, S6 and S8": "1 S at 2.06 to 2.09 Å, 1 Ta at 2.45 to 2.47 Å (S–S–Ta 65 to 66°) and 2 K at 3.24 to 3.44 Å", "S3": "1 As at 2.26 Å, 1 Ta at 2.49 Å (As–S–Ta 109°) and 2 K at 3.29 and 3.43 Å", "S5": "1 S at 2.09 Å, 2 Ta at 2.47 and 2.86 Å and 3 K (1 at 3.41 and 2 at 3.73 Å)", "S7": "1 S at 2.06 Å, 2 Ta at 2.46 and 2.78 Å and 2 K at 3.40 and 3.53 Å", "S9": "1 S at 2.08 Å, 2 Ta at 2.51 and 2.64 Å and 2 K at 3.66 and 3.95 Å", "S10": "1 As at 2.24 Å, 1 Ta at 2.48 Å (As–S–Ta 93°) and 1 K at 3.75 Å", "S11": "1 As at 2.28 Å, 1 Ta at 2.54 Å (As–S–Ta 90°) and 3 K (1 at 3.50, 1 at 3.54 and 1 at 3.94 Å)"}, "shortest_distances_of_other_pairs_Å": {"Ta–Ta": 3.58}, "lowest_mixture_of_other_formulas": [{"formula": "K3Ta2S11", "space_group": "C2/c", "share_of_atoms": 0.627, "formation_energy_eV_per_atom": -1.006, "structure_is_from": "the Materials Project"}, {"formula": "KTaS3", "space_group": "P2_1/m", "share_of_atoms": 0.196, "formation_energy_eV_per_atom": -1.312, "structure_is_from": "Alexandria"}, {"formula": "As2S3", "space_group": "P2_1/c", "share_of_atoms": 0.098, "formation_energy_eV_per_atom": -0.168, "structure_is_from": "the Materials Project"}, {"formula": "KAsS2", "space_group": "Cc", "share_of_atoms": 0.078, "formation_energy_eV_per_atom": -0.785, "structure_is_by_analogy": true}], "energy_above_that_mixture_meV_per_atom": -16}, "measured": ["Measured at 100 K: a = 14.257 Å, b = 12.415 Å, c = 9.451 Å and β = 100.12° (Bera et al., Journal of the American Chemical Society, 2008; COD 4101693). The relaxed volume is 5.3% larger. In the measured cell, the relaxed fractional coordinates put every atom within 0.10 Å of its measured place.", "Measured: optical gap 2.21 eV (powder, electronic absorption spectroscopy).", "Measured: volume 24.22 Å³/atom (100 K, diffraction)."], "structure": {"cell": {"a": 14.444, "b": 12.679, "c": 9.607, "beta": 99.81}, "sites": [["K", "4a", 0, 0.0661, 0], ["K", "4a", 0.1236, 0.413, 0.7592], ["K", "4a", 0.2455, 0.0709, 0.6598], ["Ta", "4a", 0.1998, 0.23, 0.2801], ["Ta", "4a", 0.3892, 0.2914, 0.098], ["As", "4a", 0.4626, 0.1496, 0.8344], ["S", "4a", 0.0368, 0.1667, 0.6865], ["S", "4a", 0.0974, 0.3024, 0.0721], ["S", "4a", 0.1176, 0.3488, 0.4263], ["S", "4a", 0.1327, 0.0803, 0.3324], ["S", "4a", 0.2048, 0.2047, 0.0263], ["S", "4a", 0.3028, 0.4562, 0.0386], ["S", "4a", 0.3077, 0.4066, 0.2444], ["S", "4a", 0.3315, 0.2506, 0.4795], ["S", "4a", 0.3668, 0.1666, 0.3103], ["S", "4a", 0.4001, 0.3104, 0.844], ["S", "4a", 0.4066, 0.0993, 0.0324]], "relaxed_in": "r²SCAN", "before_relaxation": {"source": "a measured one from the Crystallography Open Database", "space_group": "Cc", "cell": {"a": 14.257, "b": 12.415, "c": 9.451, "beta": 100.12}, "sites": [["K", "4a", 0, 0.0671, 0], ["K", "4a", 0.1236, 0.4172, 0.7559], ["K", "4a", 0.2477, 0.0752, 0.6657], ["Ta", "4a", 0.2015, 0.2287, 0.2781], ["Ta", "4a", 0.3895, 0.2894, 0.094], ["As", "4a", 0.4659, 0.1484, 0.8279], ["S", "4a", 0.0386, 0.1686, 0.6828], ["S", "4a", 0.0967, 0.3052, 0.0686], ["S", "4a", 0.1202, 0.3489, 0.4289], ["S", "4a", 0.1321, 0.0787, 0.3321], ["S", "4a", 0.2045, 0.2043, 0.0201], ["S", "4a", 0.3028, 0.4581, 0.035], ["S", "4a", 0.3089, 0.4073, 0.2439], ["S", "4a", 0.336, 0.2475, 0.4804], ["S", "4a", 0.3691, 0.1612, 0.3073], ["S", "4a", 0.3999, 0.3108, 0.8359], ["S", "4a", 0.4057, 0.0947, 0.0237]]}}, "notes_on_the_results": {"notes": ["Its volume ends 5% larger than in the measured structure from which it began, which is beyond the usual error.", "Through its 7 S, Ta1 shares a face with 1 Ta, and a corner with 1 As. Through its 7 S, Ta2 shares a face with 1 Ta, and an edge with 1 As. Through its 3 S, As shares an edge with 1 Ta, and a corner with 1 Ta. That count leaves out K.", "The formation energy is relative to bcc K, bcc Ta, black As (not its usual form) and orthorhombic S₈.", "The relaxed crystal is itself among the listed phases, one from the Materials Project, and the Materials Project or the COD lists a sample in its space group.", "No moments survive from a start with parallel spins.", "The band gap is indirect, from the zone-boundary point k = (1, 0, 0) to a point near k = (0.86, 0, −0.58). At their nearest, the two edges' k-points lie 0.28 Å⁻¹ apart. The least direct gap lies at a point near k = (0.2, 0.8, −0.37). Here k is in the reciprocal axes of the conventional cell."]}, "run_times": {"relaxation_and_ground_state": ["The learned potential PET-MAD, first guess at the structure, which DFT may not use (34 atoms): 16 s on 4 vCPUs (AMD EPYC).", "r²SCAN single point, 2 runs (34 atoms): 14 s (12 k-points, spin-polarised) and 28 s (48 k-points) on 16 vCPUs.", "r²SCAN single point (34 atoms, 8 k-points): 24 s on 4 vCPUs (Intel Xeon).", "r²SCAN relaxation (34 atoms, 12 k-points, 7 steps): 33 s on 16 vCPUs (Intel Xeon).", "r²SCAN single point with band energies, 3 runs (34 atoms, 12 k-points): from 40 s (bands at 30 k-points) to 81 s (bands at 59 k-points) on 16 vCPUs, summing to 3.0 min.", "r²SCAN+SOC single point with band energies (34 atoms, 8 k-points, bands at 13 k-points): 57 s on 16 vCPUs (Intel Xeon).", "Together these used 87 vCPU-minutes."]}}